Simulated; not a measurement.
{"formula": "ZrNiGe", "space_group": "P2_1/m", "property": "electric field gradients and quadrupole couplings", "method": {"name": "r²SCAN", "program": "our DFT code", "known_error": "In our tests on 74 crystals, 83 quadrupole couplings of various elements lay typically 10% from the measured ones, and within 25% four times in five, though small ones can be far off."}, "notes": ["The gradients are for atoms at rest. Vzz is the tensor's principal value of largest size. A coupling is the size of eQVzz/h, for the isotope's tabulated quadrupole moment Q (Stone, IAEA, INDC(NDS)-0833, 2021). A site's number counts its element's sites in the structure's order."], "caution": "Some of these results are doubtful; see the notes after them.", "structure": {"cell": {"a": 6.467, "b": 3.9, "c": 11.069, "beta": 90.04}, "sites": [["Zr", "2e", 0.0133, 0.25, 0.2997], ["Zr", "2e", 0.5148, 0.25, 0.3733], ["Zr", "2e", 0.6642, 0.25, 0.0742], ["Ni", "2e", 0.0041, 0.25, 0.9105], ["Ni", "2e", 0.1441, 0.25, 0.542], ["Ni", "2e", 0.6493, 0.25, 0.7935], ["Ge", "2e", 0.2324, 0.25, 0.0918], ["Ge", "2e", 0.2747, 0.25, 0.7527], ["Ge", "2e", 0.7686, 0.25, 0.5746]], "relaxed_in": "r²SCAN", "starting_structure": "a calculated one from the Alexandria database"}, "values": {"sites": {"Zr1": {"Vzz_1e21_V_per_m2": -2.28, "asymmetry": 0.93, "isotope": "91Zr", "quadrupole_coupling_size_MHz": 9.7, "highest_NQR_line_MHz": 2.59}, "Zr2": {"Vzz_1e21_V_per_m2": -2.48, "asymmetry": 0.71, "isotope": "91Zr", "quadrupole_coupling_size_MHz": 10.6, "highest_NQR_line_MHz": 2.94}, "Zr3": {"Vzz_1e21_V_per_m2": -2.52, "asymmetry": 0.19, "isotope": "91Zr", "quadrupole_coupling_size_MHz": 10.7, "highest_NQR_line_MHz": 3.19}, "Ni1": {"Vzz_1e21_V_per_m2": 1.8, "asymmetry": 0.22, "isotope": "61Ni", "quadrupole_coupling_size_MHz": 7.05, "highest_NQR_line_MHz": 3.55}, "Ni2": {"Vzz_1e21_V_per_m2": 2.21, "asymmetry": 0.22, "isotope": "61Ni", "quadrupole_coupling_size_MHz": 8.65, "highest_NQR_line_MHz": 4.36}, "Ni3": {"Vzz_1e21_V_per_m2": -1.19, "asymmetry": 0.89, "isotope": "61Ni", "quadrupole_coupling_size_MHz": 4.65, "highest_NQR_line_MHz": 2.62}, "Ge1": {"Vzz_1e21_V_per_m2": 6.37, "asymmetry": 0.24, "Vzz_axis": "at 55° to its shortest bond (to Ni)", "isotope": "73Ge", "quadrupole_coupling_size_MHz": 30.2, "highest_NQR_line_MHz": 5.01}, "Ge2": {"Vzz_1e21_V_per_m2": -4.7, "asymmetry": 0.21, "Vzz_axis": "along b", "isotope": "73Ge", "quadrupole_coupling_size_MHz": 22.3, "highest_NQR_line_MHz": 3.7}, "Ge3": {"Vzz_1e21_V_per_m2": 6.28, "asymmetry": 0.01, "Vzz_axis": "at 55° to its shortest bond (to Ni)", "isotope": "73Ge", "quadrupole_coupling_size_MHz": 29.7, "highest_NQR_line_MHz": 4.96}}}, "ground_state": {"method": "r²SCAN", "program": "our DFT code", "energy_above_hull_meV_per_atom": 42, "magnetic_order": "none"}, "notes_on_the_results": {"notes": ["By Löwdin's projections, Ge1's p orbital along the axis of Vzz holds 1.09 electrons, and the two across it 1.15 each on average; Ge2's p orbital along the axis of Vzz holds 1.12 electrons, and the two across it 1.10 each on average; Ge3's p orbital along the axis of Vzz holds 1.09 electrons, and the two across it 1.14 each on average. These counts move charge from anions to cations, so they compare only between sites with like neighbours, and to about 0.03 electron. In our tests an imbalance of under 0.2 electron followed the gradient poorly.", "The gradient at Ni1, Ni2 and Ni3 is less sure than the known error says. In our repeats of gradients over 0.3 × 10²¹ V/m² that passed our other checks, our DFT code's and VASP's sizes differed by over a quarter at 17 of 48 sites of Ni and 12 of 44 of Ir, against 4% of all others.", "At Zr1, Zr2, Zr3, Ni1, Ni2 and Ni3, a coarser mesh of k-points may change the gradient by up to a quarter, or by 0.04 × 10²¹ V/m² where it is small.", "Where the asymmetry is near 1, Vzz's sign and axis say little.", "The remaining notes are on the crystal's structure and ground state.", "The crystal lies 42 meV per atom above another structure of this formula, one built by analogy with a form of ZrNiSn, in space group F-43m.", "Another structure of this formula, one from the Materials Project in space group Pnma, lies 9 meV per atom below the crystal."]}, "run_times": {"this_property": ["Our DFT code, r²SCAN single point with electric field gradients, 2 runs (18 atoms): 40 s (324 k-points) and 66 s (640 k-points) on 16 vCPUs (Intel Xeon).", "Our DFT code, r²SCAN single point (18 atoms, 324 k-points): 54 s on 16 vCPUs (Intel Xeon).", "Together these used 43 vCPU-minutes."]}}